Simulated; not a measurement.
{"formula": "CuAlGeSe4", "space_group": "I-4", "property": "piezoelectric response", "method": {"name": "r²SCAN, from the Berry phases and stresses of strained cells, the Born charges and the vibrations at Γ, at 0 K", "program": "dft", "known_error": "In our tests of r²SCAN on three crystals like wurtzite, d₃₃ was 2 to 20% from the measured one, and a soft crystal's coefficients, or those whose electrons' and atoms' parts largely cancel, can be much further off."}, "notes": ["The coefficients are the independent ones of one domain, in Voigt's notation, with x along a and y in the plane of a and b. e is for a held strain, and d for a free crystal. Both change sign in the inverted crystal.", "The remaining notes are on the crystal's structure and ground state.", "r²SCAN puts Cu's and Ag's filled d levels too high, so such a compound's gap is typically 0.6 to 1.1 eV too narrow, and can close."], "caution": "Some of these results are doubtful; see the notes after them.", "structure": {"cell": {"a": 5.526, "c": 10.735}, "sites": [["Cu", "2a", 0, 0, 0], ["Al", "2c", 0, 0.5, 0.25], ["Ge", "2b", 0, 0, 0.5], ["Se", "8g", 0.2359, 0.2582, 0.6312]], "relaxed_in": "r²SCAN", "starting_structure": "a calculated one from the Materials Project"}, "values": {"largest_longitudinal_e_C_per_m2": 0.09, "largest_longitudinal_d_pC_per_N": 1.2, "largest_shear_d_pC_per_N": 2.5, "size_of_hydrostatic_d_pC_per_N": 0.0, "largest_longitudinal_g_mV_m_per_N": 13.0, "largest_thickness_coupling_k2_percent": 0.1, "largest_shear_thickness_coupling_k2_percent": 0.2, "largest_clamped_film_e31f_C_per_m2": 0.09, "largest_harvesting_figure_GPa": 0.09, "e_C_per_m2": {"e14": 0.05, "e15": 0.05, "e31": 0.02, "e36": 0.09}, "d_pC_per_N": {"d14": 1.3, "d15": 1.4, "d31": 0.5, "d36": 2.3}, "elastic_constants_GPa": {"C11": 68.2, "C12": 31.9, "C13": 34.3, "C33": 70.7, "C44": 37.1, "C66": 39.5, "C16": 0.1}}, "ground_state": {"method": "r²SCAN", "program": "dft", "energy_above_hull_meV_per_atom": 0, "magnetic_order": "none"}, "notes_on_the_results": {"notes": ["The longitudinal e is largest in size along (x, y, z) = (0.72, 0.39, 0.58), at +0.09 C/m². Of that, −0.43 comes from the electrons with the atoms held, and +0.52 from the atoms' shifts.", "A plate's most nearly longitudinal thickness vibration has a coupling k² of up to 0.1%, with the plate's normal along (x, y, z) = (0.76, 0.34, 0.55). Along it, the static permittivity with the cell held is 10.4, and the stiffness against stretching is 91 GPa. A shear thickness vibration's k² is up to 0.2%, with the normal along (x, y, z) = (0.21, 0.69, 0.69). Its motion is along (x, y, z) = (0.96, −0.19, −0.20), with an e of 0.08 C/m² in size and a stiffness at zero field of 35.6 GPa. The static permittivity along that normal is 10.5.", "In a film that its substrate holds in the plane, the transverse coefficient e₃₁,f, which is the charge on its faces for a stretch in the plane, is up to 0.09 C/m² in size, with the film's normal along c. With that normal, e₃₁,f is −0.09 C/m² for a stretch along (x, y, z) = (−0.64, 0.77, 0.00), against +0.09 for one across that. Of the −0.09, +0.48 comes from the electrons with the atoms held, and −0.57 from the atoms' shifts, to which the vibration at 269 cm⁻¹ (53% Ge and 45% Se, by kinetic energy) gives −0.37. The harvesting figure e₃₁,f²/ε is up to 0.09 GPa, with the normal along c, where the film's relative permittivity is 11.0.", "In size, the largest longitudinal d is 1.2 pC/N, along (x, y, z) = (0.73, 0.36, 0.58). The largest voltage coefficient g of a plate with electrodes on its faces, which is d over the free crystal's permittivity, both along its normal, is 13.0 mV m/N, along (x, y, z) = (0.74, 0.36, 0.57). The largest shear coefficient of any cut is 2.5 pC/N in size, with the field along c, and the shear in the plane normal to the field. The crystal isn't polar, so an equal pressure on all sides gives no polarisation.", "No total e here reaches 0.1 C/m², and two programs' values can differ by 0.02 C/m², so e and the figures that follow from it are rough."]}, "run_times": {"this_property": ["r²SCAN DFPT Γ-point phonons, permittivity and Born charges with their ground state (7 atoms, 128 k-points, further k-points of its own for the field's response): 84 s on 4 vCPUs (AMD EPYC 9R45).", "r²SCAN single point with Berry-phase polarisation, 5 runs (7 atoms, 6×6×6 k-mesh): 15 to 60 s each on 4 vCPUs, summing to 2.9 min.", "Together these used 17 vCPU-minutes."]}}